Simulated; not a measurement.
{"formula": "Cs2Cu3F8", "space_group": "C2/m", "property": "magnetic ground state among collinear orders", "method": {"name": "r²SCAN", "program": "dft", "known_error": "On insulators without a U in our tests, it told rightly whether a magnet has a net moment or is an antiferromagnet in 124 of 135, missed measured ordered moments by 0.4 μB on average, and gave an order to 9 of 22 that really have none. Its competing phases and elements may have used any of our builds. Put on one zero, their energies agreed within 0.13 meV per atom in nine of ten, but about one magnetic run in fifty ended in another state."}, "notes": ["The moments are spins alone, and a site's is that within a sphere whose radius is about 0.4 of its atom's shortest bond.", "A label such as Cu1 counts that element's sites, in the structure's order."], "caution": "Some of these results are doubtful; see the notes after them.", "structure": {"cell": {"a": 11.887, "b": 5.859, "c": 6.84, "beta": 105.12}, "sites": [["Cs", "4i", 0.3051, 0, 0.8331], ["Cu", "2a", 0, 0, 0], ["Cu", "4h", 0, 0.2486, 0.5], ["F", "4i", 0.105, 0, 0.486], ["F", "4i", 0.3919, 0, 0.4803], ["F", "8j", 0.0502, 0.2243, 0.846]], "relaxed_in": "r²SCAN", "starting_structure": "a calculated one from the Alexandria database"}, "values": {"magnetic_order": "antiferromagnetic", "kind_of_order_is_decided_in_this_method": true, "net_moment_μB_per_formula_unit": 0.0, "site_moments_μB": {"Cu1": [0.72, -0.72], "Cu2": [0.78, -0.78], "F1": [0.11, -0.11], "F3": [0.07, -0.07]}, "list_of_orders": [{"order": "the ground state's order (spins opposed in none of the Cu2–Cu2 pairs at 2.91 Å, all at 2.95 Å, none of the Cu1–Cu2 pairs at 3.72 Å, half of the Cu2–Cu2 pairs at 5.94 Å and half of the Cu1–Cu2 pairs at 6.21 Å)", "energy_meV_per_magnetic_atom": -1.5}, {"order": "spins opposed in none of the Cu2–Cu2 pairs at 2.91 Å, none at 2.95 Å, none of the Cu1–Cu2 pairs at 3.72 Å, all of the Cu2–Cu2 pairs at 5.94 Å and all of the Cu1–Cu2 pairs at 6.21 Å", "energy_meV_per_magnetic_atom": -0.1}, {"order": "parallel spins", "energy_meV_per_magnetic_atom": 0}, {"order": "spins opposed in all of the Cu2–Cu2 pairs at 2.91 Å, none at 2.95 Å, half of the Cu1–Cu2 pairs at 3.72 Å, half of the Cu2–Cu2 pairs at 5.94 Å and none of the Cu1–Cu2 pairs at 6.21 Å", "energy_meV_per_magnetic_atom": 2.0}]}, "ground_state": {"method": "r²SCAN", "program": "dft", "energy_above_hull_meV_per_atom": 60}, "notes_on_the_results": {"notes": ["By their coarse meshes of k-points, the list's energies can be several meV off.", "Spins are parallel out to 2.91 Å, and opposed in all of the Cu2–Cu2 pairs at 2.95 Å and in none of the Cu1–Cu2 pairs at 3.72 Å. The spins form (110) layers 1.3 to 2.6 Å apart, three up and three down.", "This is the lowest state found from 14 collinear starts. The list's distances and energies, per Cu, are from rougher runs with fewer k-points, on the structure relaxed from parallel spins. With the full k-points, and relaxed only where that promised a gain, this state lies 1.5 meV per Cu below parallel spins. Relaxing this order promised next to no gain, so its structure is the one to which the parallel start relaxed. The list leaves out further states, from +2.0 up.", "Without a U, the gap in r²SCAN of a compound with moments on an open d shell can be several times too narrow."]}}